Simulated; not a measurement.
{"formula": "Zr3Ir4", "space_group": "R-3", "property": "optical response and colour of a metal", "method": {"name": "r²SCAN", "program": "dft", "known_error": "In our tests on 21 metals, its reflectance near 633 nm missed the measured one by 4 percentage points in the median, but by 19 to 28 in copper, TiN and AuAl₂, and in an earlier test by 38 in VN."}, "notes": ["The spectrum is that of independent particles, without local fields or spin–orbit coupling. The free electrons' damping isn't calculated, but taken as 0.1 eV. The transitions between bands are smeared by 0.1 eV, and their lifetimes, which would smooth peaks and dips, are left out.", "A reflectance is a flat surface's at normal incidence, and the colour is that of its mirror reflection in daylight. They and ε are means over polarisations. The film is free-standing and has that mean ε, and the sunlight is AM1.5G. The sphere is far smaller than the wavelength, and a value for a range is a mean over photon energy. The dip is the lowest clear local minimum from 390 to 750 nm, and its place is only rough.", "The lowest plasmon is taken as the first energy at which ε₁ rises through zero with an ε₂ under 2, or under 5 if that zero is sharp. The strongest peak of energy loss can lie far higher. Over 8 eV ε₁ often grazes zero, so the plasmon can be many eV wide, and another zero could have counted. Its energy hasn't been tested against measurement."], "structure": {"cell": {"a": 12.287, "c": 5.573}, "sites": [["Zr", "18f", 0.0386, 0.2176, 0.2296], ["Ir", "3a", 0, 0, 0], ["Ir", "3b", 0, 0, 0.5], ["Ir", "18f", 0.0416, 0.2513, 0.7219]], "relaxed_in": "r²SCAN", "starting_structure": "a calculated one from the Alexandria database"}, "values": {"unscreened_plasma_energy_of_free_electrons_eV": 2.91, "least_unscreened_plasma_energy_over_polarisations_eV": 2.76, "polarisation_of_plasmon_and_onset": "along c", "lowest_plasmon_eV": 13.59, "interband_onset_eV": null, "reflectance_percent": {"450 nm": 49, "550 nm": 53, "633 nm": 55, "650 nm": 56}, "permittivity_at_633_nm": {"ε1": 1.2, "ε2": 23}, "dip_in_reflectance": {"wavelength_nm": 440, "reflectance_percent": 49}, "interband_ε2": {"0.5 eV": 72, "0.75 eV": 61, "1 eV": 52, "1.25 eV": 37, "1.5 eV": 31, "2 eV": 23, "3 eV": 19, "5 eV": 14}, "colour_CIELAB": {"L*": 77, "a*": 1, "b*": 3, "C*": 4}, "sunlight_absorbed_by_an_opaque_piece_percent": 41, "daylight_through_a_10_nm_film_percent": 21, "width_of_hyperbolic_range_eV": 0.0, "absorption_of_a_small_sphere_in_water_um2_per_um3": {"400 to 700 nm": 11, "700 to 1350 nm": 4.1}, "mean_interband_ε2_from_800_to_2500_nm": 49}, "ground_state": {"method": "r²SCAN", "program": "dft", "energy_above_hull_meV_per_atom": 75, "magnetic_order": "none"}, "notes_on_the_results": {"notes": ["The free electrons' plasma energy is 2.91 eV (2.8 across c and 3.2 along c). The plasmon is given for light polarised along c, where the crystal conducts best. That polarisation's ε₁ first rises through zero at 1.09 eV, but with an ε₂ of 38 that is too damped to count as a plasmon. The lowest zero that is sharp, or has little loss, is the plasmon at 13.59 eV.", "For light polarised along c, the ε₂ of the transitions between bands is already over 1 at 0.3 eV, the lowest energy that is looked at, so no onset is given. A clear window, in which it stays under 1 just above the plasmon, is looked for only where the plasmon lies under 5 eV.", "The absorption of a small sphere of it in water has no strong, clear peak between 0.5 and 5 eV, but rises to 38 μm² per μm³ by 5 eV. The sphere's plasmon needs ε₁ near −3.5 and a small ε₂.", "From 0.50 eV to 0.96 eV, ε₁ is negative for one polarisation and positive for another, and that is the widest of several such stretches. But to count as hyperbolic it has to be larger in size than ε₂ in both, and no such range is 0.05 eV wide. Within that stretch it comes nearest at 0.57 eV, where ε is 6.7 + 72i across c and −6.9 + 70i along c."]}, "run_times": {"this_property": ["r²SCAN single point with independent-particle optics (14 atoms, 288 k-points, 248 bands, k·p interpolation between the k-points): 87 s on 16 vCPUs (Intel Xeon)."]}}